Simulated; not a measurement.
{"formula": "Y4IrTe2Se", "space_group": "P2/m", "property": "magnetic moments under pressure", "method": {"name": "r²SCAN+rVV10, from cells of slightly less and more volume with the shape and atoms relaxed, at 0 K", "program": "dft", "known_error": "In our tests of r²SCAN on three strongly magnetic metals, the net moment's fall with pressure was within 12% of the measured one in two of them, but three times too small in YFe₂, and in 29 crystals whose d ln m/d ln V was 1 or more, another meta-GGA found no magnetic order in half, and typically differed by a factor of two in the rest."}, "notes": ["The values leave out spin–orbit coupling."], "caution": "The crystal's structure or ground state is in some doubt; see the notes after the results.", "structure": {"cell": {"a": 7.352, "b": 4.13, "c": 7.463, "beta": 108.59}, "sites": [["Y", "2m", 0.2426, 0, 0.782], ["Y", "2n", 0.2191, 0.5, 0.2082], ["Ir", "1a", 0, 0, 0], ["Te", "1f", 0, 0.5, 0.5], ["Te", "1g", 0.5, 0, 0.5], ["Se", "1e", 0.5, 0.5, 0]], "relaxed_in": "r²SCAN+rVV10", "starting_structure": "a calculated one from the Alexandria database"}, "values": {"log_moment_slope_with_log_volume": 2.67, "hydrostatic_bulk_modulus_GPa": 67.5}, "ground_state": {"method": "r²SCAN+rVV10", "program": "dft", "energy_above_hull_meV_per_atom": 30, "magnetic_order": "antiferromagnetic", "kind_of_order_is_decided_in_this_method": false}, "notes_on_the_results": {"notes": ["With 2% less and more volume (steps of 0.02 in ln V), and the shape and atoms relaxed, in the same magnetic order, the pressure changes by +1.41 and −1.29 GPa, which is a bulk modulus of 67.5 GPa. Each 1% of volume changes a by 0.34%, b by 0.31% and c by 0.34%, and the angles too.", "The integral of the spin density's size, which is 0.11 μB per atom, changes by −5.59% when squeezed and by +5.10% when stretched, so d ln m/d ln V is 2.67.", "The remaining notes are on the crystal's structure and ground state.", "The magnetic order is undecided, since the lowest states are too close to rank with confidence. Only some starts reach its moments, and DFT often gives such a metal moments that the real one lacks, so this one's may not be real."]}, "run_times": {"this_property": ["r²SCAN+rVV10 relaxation in a fixed cell, 9 runs (16 atoms, 216 k-points, spin-polarised): from 59 s to 1.9 min (both of those: 3 steps) on 16 vCPUs, summing to 13 min."]}}